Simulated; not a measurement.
{"formula": "TlCeSiS4", "space_group": "P-1", "property": "magnetic ordering temperature, exchange couplings and magnons", "method": {"name": "r²SCAN+rVV10 fit to collinear orders' energies, with a classical Monte Carlo", "program": "The DFT code and UppASD 6.0.2", "known_error": "Our tests had too few crystals with such spins to give its error."}, "notes": ["These values belong to the calculated collinear order, which may well not be the real one, and another order would have others.", "The couplings are from the energies of collinear orders, with the relaxed crystal held. 14 runs were made, in cells of up to 56 atoms. The k-meshes have 18 to 36 points.", "The Curie–Weiss temperature is much rougher than an ordering temperature, and can have the wrong sign where couplings compete.", "With the same couplings, quantum spins S would have mean-field and Curie–Weiss temperatures (S + 1)/S times as large as these classical ones.", "The remaining notes are on the crystal's structure and ground state.", "r²SCAN leaves the 4f electron of trivalent Ce at the Fermi level, which can make an insulator a metal. A partly filled 4f shell has several states in r²SCAN, and a calculation can end in one that is up to 0.1 eV per atom above the lowest.", "r²SCAN+rVV10 can choose the wrong magnetic order, or give one to a crystal that really has none."], "caution": "Some of these results are doubtful; see the notes after them.", "structure": {"cell": {"a": 6.53, "b": 6.55, "c": 8.622, "alpha": 89.54, "beta": 72.02, "gamma": 87.76}, "sites": [["Tl", "2i", 0.2323, 0.2487, 0.0673], ["Ce", "2i", 0.2636, 0.2672, 0.5532], ["Si", "2i", 0.29, 0.7485, 0.3115], ["S", "2i", 0.0954, 0.7584, 0.1579], ["S", "2i", 0.105, 0.7365, 0.5636], ["S", "2i", 0.491, 0.5078, 0.7344], ["S", "2i", 0.4953, 0.999, 0.2787]], "relaxed_in": "r²SCAN+rVV10", "starting_structure": "a calculated one from the Alexandria database"}, "values": {"neel_temperature_K": null}, "ground_state": {"method": "r²SCAN+rVV10", "program": "dft", "energy_above_hull_meV_per_atom": 0, "magnetic_order": "antiferromagnetic"}, "notes_on_the_results": {"notes": ["Because of the f moments of Ce, none of the figures below is given as a value.", "They are fitted to E = −Σ J e·e over pairs of unit vectors, so a positive J favours parallel spins. There are 7 couplings, out to 8.0 Å, which take in those of longer bonds. The fit misses the energies by 0.00 meV per spin, where those energies span 1.1 meV per spin. The spins are Ce 1.0 μB, by the orders' net moments. Spin–orbit coupling is left out, and the functional describes the f moments of Ce badly, so what follows may be far from the truth. One of the orders lies 0.49 meV per spin below the calculated order.", "The chief couplings in meV, each with the first atom's number of such neighbours and how their spins lie: Ce–Ce +0.47 (1 at 4.31 Å, opposed), +0.51 (1 at 4.48 Å, parallel), +0.11 (1 at 4.80 Å, parallel), +0.03 (1 at 5.28 Å, opposed), −0.01 (2 at 6.53 Å, opposed), +0.01 (2 at 6.55 Å, opposed), +0.01 (1 at 7.98 Å, parallel).", "All of one atom's couplings add up to: Ce +0.13 meV. In such a sum each counts as positive where it favours this order. In the model, parallel spins lie 0.49 meV per spin below this order, with the structure held.", "Cooled in UppASD, the model ends in another collinear order, 0.49 meV per spin below this order. That gain is 88.1% of the cooled state's energy. In that state the Ce–Ce pairs at 4.31 Å that are opposed in this order have a mean cosine of +1.00, and the Ce–Ce pairs at 5.28 Å that are opposed in this order have a mean cosine of +1.00.", "In a classical Monte Carlo (UppASD) the cooled state orders at 1.6 K, against 4.3 K in mean field. That state isn't the collinear order that was calculated. The Curie–Weiss temperature is +4.3 K for these classical spins.", "The remaining notes are on the crystal's structure and ground state.", "The crystal's relaxation began in space group P2_1/m with 14 atoms in the primitive cell, and didn't keep that symmetry.", "Beside the open 4f shell of trivalent Ce, the gap in r²SCAN+rVV10 usually opens at the 4f levels, and one of this size was typically a third of HSE06's in our tests."]}, "run_times": {"this_property": ["r²SCAN+rVV10 single point, 14 runs (spin-polarised): from 24 s (28 atoms, 36 k-points) to 2.2 min (56 atoms, 18 k-points) on 16 vCPUs, summing to 17 min.", "UppASD, classical Heisenberg Monte Carlo temperature scan with the model's ground state (4 spins and 18 couplings per cell, supercells of some thousands of spins): 38 s on 16 vCPUs (AMD EPYC).", "Together these used 4.8 vCPU-hours."]}}